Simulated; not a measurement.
{"title": "the first reaction of F₂ near the Si–N back bond (to *NH) of (*N)₂(*NH)SiF, on amorphous Si₃N₄ with 4.3 F and 4.3 NH per nm², at site 2", "sort": "an etchant's first reaction at a bond", "process": "chemical etching, by neutral molecules or atoms in a vacuum, with no ions, light or solvent", "equation": "the surface + F₂(g) → F (on a further H87) + F (on a further Si60), with the surface's N39–Si60 and Si41–N50 and N68–H87 and Si69–N72 parted, which frees HF, with the surface's N39–Si41, N39–Si69 and N50–N72 formed", "notation": "A star marks an atom that is bound to the rest of the solid, a dot a dangling bond, and (g) one molecule or atom in the gas.", "surface": "amorphous Si₃N₄ with 4.3 F and 4.3 NH per nm². The values are those of this slab's site 2 alone, and a glass's other sites can differ widely, even with the same formula.", "molecules": ["F₂, fluorine"], "method": {"slab": "The slab was cut from a glass that learned NEP potentials quenched from the melt, and that r²SCAN+rVV10 relaxed to zero stress. Its lower part is held, and the cut bonds there are capped with H. The learned PET-MAD-S 1.6 annealed both the glass and the slab's top, and r²SCAN+rVV10 then chose among several forms. For this record DFT relaxed all but the 39 held atoms of the slab's 95 (Si₃₁N₄₁H₁₈F₅), in a periodic cell of 10.73 by 10.87 Å at 87° (1.16 nm²) that is 25 Å high. The cell's sides and the held atoms' places were set beforehand, with our DFT code, another plane-wave PAW code.", "dft": "Plane-wave PAW DFT in VASP 6.6.1, with a cutoff of 500 eV, the Γ point alone, Gaussian smearing of 0.01 eV and a dipole correction. Each gas is one molecule in a box, at the same cutoff. The PAW datasets are VASP's F_GW_new, H_GW, N_GW_new and Si, whose projectors are applied in real space on slabs. Structures were converged on r²SCAN+rVV10's own forces, to 0.03 eV/Å unless a doubt says otherwise, by our optimiser, in which a learned potential only chooses the next point. Each energy is then a single point from a fresh start, with its total moment held at a whole number. Where a closed shell on a slab had orbitals that polarise easily, or a narrow gap, a start with opposed moments was tried too, and a triplet if that won, if the gap was narrow or, in r²SCAN+rVV10, if one atom had filled and empty levels close together. A molecule with a small gap was tried at other total moments. Other methods began from r²SCAN+rVV10's moments, and on a slab kept an open shell's total. The lowest state is given, and that search can miss a lower one. The values in HSE06-D3(BJ), rev-vdW-DF2 and RPBE are such single points on r²SCAN+rVV10's structures, and not those methods' own minima or saddles. RPBE has no dispersion term, so can put a state that dispersion binds, as it does a large adsorbed molecule, far too high. Short launches in RPBE start each run, seed its spins, and print the charges of r²SCAN+rVV10's orbitals, which they then hold still. Their energies and forces, of which VASP can warn, aren't used. HSE06's exact exchange is on VASP's coarser grid (PRECFOCK = Fast), which by an estimate puts about 1% of such cases off by 0.02 to 0.05 eV, or over 10% of a small value.", "search": "Paths were searched with the potential PET-MAD (PET-MAD-S 1.6, learned from r²SCAN without spin), with D3(BJ) added. From 3 choices of reacting atoms it relaxed 116 poses with the bonds half made, tried to climb from 21 of them to saddles, and drove the bonds from 10 other starts, and found 15 paths, repeats included. The choices were of these sorts: end on; side on. One of the lowest paths was then tried in DFT. A lower path, or another reaction altogether, may exist. Any barrier between the gas and the path's start wasn't searched for in DFT. Beside those counts, a second search from 40 new starts, with another learned potential, offered DFT no further path. Paths that begin after some other reaction were refused.", "zero_point_terms": "They are harmonic, from the vibrations of 8 atoms at and around the reacting bonds, with all the others held. DFT's are from central differences of 0.03 Å, which soften the turning of an X–H, so that a free H₂'s or HF's reads up to about 200i cm⁻¹. "}, "known_errors": ["Where 17 saddles from the same search were set against experiments, mostly for small molecules on silicon and metals, r²SCAN+rVV10's energy from the gas was off by 0.38 eV on average (70% of their mean size), and too low in 16. Against seven measured activation energies of eliminations from silanes, halodisilanes and germanes in the gas, r²SCAN+rVV10 with zero-point terms was off by 0.18 eV on average (8%), and missed our mark on the changes between like reactions (0.28 eV off, or about 100% of their mean size). On those molecules ωB97M-V (7%) and CCSD(T) (5%) met our marks. The highest step of one atom's removal didn't predict the measured activation energies of eight whole etches of Si and SiO₂, and missed our mark. Three of those, all by halogens or their atoms, had a stage for which no path to a stable product was found, and the other five were off by 0.8 eV on average (about 80%). These checks, and any counts of repeated searches, are from calculations in our DFT code, another code. The quickest 26 of 28 steps that were searched afresh in both codes had the same sort of outcome, though in one a search found only a part of the path. Their r²SCAN+rVV10 barriers and other energies differed by a mean 0.018 eV (under 2%), and by at most 0.05 eV but for two reaction energies (0.13 and 0.28 eV), whose searches probably found different products. The other 2 weren't compared.", "In a random 44 steps with a whole barrier, a harder search from another seed moved that by a mean 0.04 eV (3%), and lowered no highest saddle by over 0.05 eV, but in two it found only a barrier 0.3 or 0.5 eV (5 or 48%) higher. Of eight with a partial or stray path, it lowered one by 1.05 eV (75% of those barriers' mean). Of 11 with no barrier, it gave a saddle in one. ", "Energies are electronic ones, extrapolated to no smearing, with no zero-point, thermal or entropy terms and no spin–orbit coupling. They hold for this slab and coverage, and the slab's size wasn't varied for this case.", "Only this bond was searched, so the etchant may react more easily at another. "], "doubts": ["This is one patch of 1.2 nm² of one glass, whose sites differ from each other and from other patches'. Its top has tetrahedra that share an edge, which may be unusually reactive.", "Some of these results are doubtful; see the notes after them."], "reacting_bonds": {"mechanism_searched": "A search for the cleavage of just this bond found no path from the whole etchant and surface. So this one asked only for one F–F bond's parting beside it, and the equation tells what followed.", "how_the_search_began": "end on", "bonds_to_break": ["F96–F97"], "pairs_that_the_search_drew_together": ["Si62–F96"]}, "outcome": "No barrier was found along this path. DFT followed it downhill to the reacted state. It starts 0.14 eV below the reactants apart, with the gas's nearest atom 2.9 Å from one of the surface's.", "values": [{"quantity": "barrier from the path's start to its end", "definition": "No saddle was found, in r²SCAN+rVV10. The other methods didn't test that.", "eV": {"r²SCAN+rVV10": 0.0}}, {"quantity": "reaction energy, with further reactions", "definition": "The energy of the path's end less that of the reactants apart. It's negative where the step releases energy. The product is the minimum in which this path ends, and may not be the lowest. It includes changes that the search didn't ask for (in the path's end, N50–N72 formed).", "eV": {"r²SCAN+rVV10": -3.76, "HSE06-D3(BJ)": -3.47, "rev-vdW-DF2": -3.64, "RPBE": -3.48}, "agreement": "The slab's 3 methods with dispersion agree on the sign, and span 0.29 eV, or 8% of r²SCAN+rVV10's value. RPBE, without dispersion, has the same sign as r²SCAN+rVV10.", "zero_point_term_to_add_eV": {"r²SCAN+rVV10": 0.02}}], "states": {"about": "All of these are r²SCAN+rVV10's, unless a key names another method. An atom's number is its place in the cell, and a bonded neighbour is any atom within about 1.3 times the sum of the covalent radii, which at a saddle can be a mere contact. Energies count from the surface before the step, with any arriving gas far away. Stiff vibrations are the harmonic ones above 1300 cm⁻¹, of the atoms around the reacting bonds alone. A slab's gap and edges are those of the whole thin slab at its k-points, surface states and underside included, so they aren't the material's own. Where a molecule has no bound empty level, its LUMO is a state of its box. The dipole is the whole cell's, and is positive where its positive end is on top. Bader's charges are from VASP's smooth valence density, in basins that critic2 found, and in tests lay up to 0.23 e from those of our DFT code (about 6% of Si's, and 10% of H's). ", "in_order": [{"state": "the surface before the step", "is": "a minimum", "stiff_vibrations_per_cm": [3591], "bonded_neighbours_Å": {"Si62": "F92 1.59, N68 1.69, N56 1.80, N48 1.84"}, "bader_charges_e": {"Si62": 3.11}, "gap_eV": {"r²SCAN+rVV10": 4.04, "HSE06-D3(BJ)": 4.97}, "band_edges_from_the_vacuum_eV": {"r²SCAN+rVV10": {"highest_filled": -6.24, "lowest_empty": -2.2}, "HSE06-D3(BJ)": {"highest_filled": -6.93, "lowest_empty": -1.96}}, "dipole_e_Å": -0.63}, {"state": "the arriving gas", "is": "a molecule of F₂", "lengths_Å": {"F96–F97": 1.4}, "bonded_neighbours_Å": {"F96": "F97 1.40", "F97": "F96 1.40"}, "bader_charges_e": {"F96": 0.0, "F97": 0.0}, "homo_lumo_gap_eV": {"r²SCAN+rVV10": 4.66, "HSE06-D3(BJ)": 7.13}}, {"state": "the path's start", "is": "no minimum, but the point from which DFT's free relaxation began, as the potential's search placed it", "energy_eV": -0.14, "lengths_Å": {"F96–F97": 1.4, "Si62–F96": 3.48}}, {"state": "the path's end", "is": "a minimum", "energy_eV": -3.76, "lengths_Å": {"F96–F97": 3.85, "Si62–F96": 3.23}, "stiff_vibrations_per_cm": [2519], "bonded_neighbours_Å": {"Si62": "F92 1.60, N68 1.65, N48 1.84, N56 1.85", "F96": "Si60 1.58", "F97": "H87 1.00"}, "bader_charges_e": {"Si62": 3.1, "F96": -0.84, "F97": -0.81, "sum over the atoms from the gas": -1.65}, "gap_eV": {"r²SCAN+rVV10": 4.01, "HSE06-D3(BJ)": 4.68}, "dipole_e_Å": -1.58, "other_bonds_since_the_reactants": "N39–Si41, N39–Si69, N50–N72, Si60–F96 and H87–F97 formed, and N39–Si60, Si41–N50, N68–H87 and Si69–N72 parted"}]}, "structures": {"about": "Positions in Å of the reacting groups and the atoms that hold them, with the vacuum along +z. The minima and saddles are r²SCAN+rVV10's. The slab is periodic in its plane, so two bonded atoms may be printed a cell apart.", "the path's start": "N48 7.78 2.45 11.42; N56 4.75 1.27 12.22; Si60 3.78 -0.15 12.27; Si62 6.46 1.74 12.49; N68 7.38 0.38 12.89; H87 7.40 -0.09 13.78; F92 6.30 2.76 13.71; F96 5.37 0.73 15.63; F97 5.03 -0.40 16.39", "the path's end": "N48 7.95 2.46 11.38; N56 4.96 1.22 12.24; Si60 4.36 -0.04 13.26; Si62 6.73 1.68 12.52; N68 7.59 0.33 12.93; H87 8.20 -0.11 14.24; F92 6.52 2.82 13.62; F96 4.89 0.19 14.73; F97 8.67 -0.46 15.05"}, "notes_on_the_results": {"doubts": ["By the path's end, N39–Si41, N39–Si69 and N50–N72 formed, and N39–Si60, Si41–N50, N68–H87 and Si69–N72 parted too. The search didn't ask for that, and the energies include it."]}, "run_times": ["search for the lowest product with the learned potential PET-MAD and D3(BJ), 2 runs (97 atoms): 260 to 350 s each on 16 vCPUs (Intel Xeon).", "search for the step's paths with the learned potential PET-MAD and D3(BJ), 2 runs (97 atoms): 3,180 to 7,045 s each on 16 vCPUs (AMD EPYC, Intel Xeon).", "starts for a second search with the learned potential PET-MAD and D3(BJ), 2 runs (97 atoms): 428 to 601 s each on 8 vCPUs (AMD EPYC, Intel Xeon).", "searches for saddles and their ends with a learned potential, and not DFT, 2 runs (97 atoms): 161 to 373 s each on one shared H100.", "r²SCAN+rVV10 relaxation in VASP, with the learned potential PET-MAD choosing the steps (95 atoms): 328 s on 16 vCPUs (AMD EPYC).", "r²SCAN+rVV10 single point in VASP, after a rough start in RPBE, 11 runs (95 to 97 atoms): 137 to 501 s each on 32 vCPUs (AMD EPYC, Intel Xeon).", "r²SCAN+rVV10 relaxation of a molecule in VASP, with the learned potential PET-MAD choosing the steps (2 atoms): 123 s on 8 vCPUs (AMD EPYC).", "r²SCAN+rVV10 single point of a molecule in VASP, after a rough start in RPBE (2 atoms): 95 s on 8 vCPUs (AMD EPYC).", "r²SCAN+rVV10 relaxation in VASP, with the learned potential PET-MAD choosing the steps, 8 runs (95 to 97 atoms): 179 to 1,990 s each on 32 vCPUs (AMD EPYC, Intel Xeon).", "rev-vdW-DF2 single point of a molecule in VASP, after a rough start in RPBE (2 atoms): 82 s on 8 vCPUs (AMD EPYC).", "RPBE single point of a molecule in VASP, after a rough start in RPBE (2 atoms): 48 s on 8 vCPUs (AMD EPYC).", "HSE06-D3(BJ) single point of a molecule in VASP, after a rough start in RPBE (2 atoms): 30 s on 8 vCPUs (AMD EPYC).", "rev-vdW-DF2 single point in VASP, after a rough start in RPBE, 6 runs (95 to 97 atoms): 131 to 183 s each on 16 vCPUs (AMD EPYC, Intel Xeon).", "RPBE single point in VASP, after a rough start in RPBE, 6 runs (95 to 97 atoms): 101 to 152 s each on 16 vCPUs (AMD EPYC, Intel Xeon).", "HSE06-D3(BJ) single point in VASP, after a rough start in RPBE, 6 runs (95 to 97 atoms): 173 to 304 s each on 32 vCPUs (AMD EPYC, Intel Xeon).", "r²SCAN+rVV10 force constants by finite differences in VASP, 5 runs (95 to 97 atoms): 1,925 to 3,067 s each on 32 vCPUs (AMD EPYC, Intel Xeon).", "r²SCAN+rVV10 force constants by finite differences in VASP (2 atoms): 323 s on 8 vCPUs (AMD EPYC).", "r²SCAN+rVV10 search for saddles and their ends in VASP, with the learned potential PET-MAD choosing the steps (97 atoms): 8,023 s on 32 vCPUs (AMD EPYC).", "search for open lines to the bond with the learned potential PET-MAD and D3(BJ) (97 atoms): 1,043 s on 16 vCPUs (AMD EPYC).", "search for an intact product with the learned potential PET-MAD and D3(BJ) (97 atoms): 778 s on 16 vCPUs (AMD EPYC)."]}